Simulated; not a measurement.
{"formula": "RbAuI3", "space_group": "C2/m", "property": "the gap, split-off energies, and Rashba and valley splittings of an insulator", "method": {"name": "a study of the band edges with spin–orbit coupling, starting from the crystal as relaxed in r²SCAN+rVV10", "program": "dft", "settings": {"functional": "r2SCAN"}, "run_in": "r²SCAN with spin–orbit coupling", "as_run": ["The DFT code calculated the crystal again in r²SCAN with spin–orbit coupling, self-consistently and with no atom moved."], "in_general": "The DFT code finds the band edges self-consistently with spin–orbit coupling, on the ground state's structure. A Rashba or other linear coefficient is half the slope at which the spins' branches part, from where time reversal joins them. In r²SCAN, split-off energies lie typically 5% under the measurements in Carrier and Wei (arXiv:cond-mat/0403409). One giant Rashba splitting matches Sakano's photoemission (arXiv:1205.3005). The gaps are too narrow. The DFT code gives the levels and spins. Our own scripts take their differences and slopes, and take the crystal field out of a split-off energy by Hopfield's model."}, "notes": ["The DFT code calculated the crystal again in r²SCAN with spin–orbit coupling, self-consistently and with no atom moved.", "The crystal has an inversion, which with time reversal keeps every level twofold, so no band's spins are split."], "structure": {"cell": {"a": 13.411, "b": 7.923, "c": 8.559, "beta": 119.11}, "sites": [["Rb", "4i", 0.2265, 0, 0.7223], ["Au", "2a", 0, 0, 0], ["Au", "2d", 0, 0.5, 0.5], ["I", "4i", 0.2221, 0, 0.1485], ["I", "8j", 0.0355, 0.2625, 0.3094]], "relaxed_in": "r²SCAN+rVV10", "starting_structure": "a measured one from the Crystallography Open Database"}, "values": {"band_gap_with_spin–orbit_coupling_in_r²SCAN_in_eV": 0.51, "split-off_energy_of_the_valence_edge_in_r²SCAN_in_eV": null, "spin_splitting_at_the_valence_edge_in_r²SCAN_in_meV": 0, "linear_coefficient_of_the_valence_edge's_spin_splitting_in_r²SCAN_in_eV_Å": 0, "share_of_Rashba's_pattern_in_the_valence_edge's_spins_in_r²SCAN_in_%": 0, "share_of_the_valence_edge's_spins_on_one_axis_in_r²SCAN_in_%": null, "overall_share_of_the_valence_edge's_spins_on_one_axis_in_r²SCAN_in_%": null, "split-off_energy_of_the_conduction_edge_in_r²SCAN_in_eV": null, "spin_splitting_at_the_conduction_edge_in_r²SCAN_in_meV": 0, "linear_coefficient_of_the_conduction_edge's_spin_splitting_in_r²SCAN_in_eV_Å": 0, "share_of_Rashba's_pattern_in_the_conduction_edge's_spins_in_r²SCAN_in_%": 0, "share_of_the_conduction_edge's_spins_on_one_axis_in_r²SCAN_in_%": null, "overall_share_of_the_conduction_edge's_spins_on_one_axis_in_r²SCAN_in_%": null, "valley_splitting_of_the_valence_edge_in_r²SCAN_in_meV": 0}, "notes_on_the_results": {"notes": ["Band gap with the coupling: 0.51 eV, indirect, from a point near k = (0.69, 0, −0.46) to a point near k = (0, 0.5, 0), against 0.59 eV without it. Here k is in the reciprocal axes of the conventional cell.", "Without the coupling, neither edge is a threefold level that lies clear of the other bands, so no split-off energy is given."]}, "run_times": {"this_calculation": ["r²SCAN single point, 2 runs (10 atoms): 11 s (24 k-points) and 30 s (100 k-points) on 4 vCPUs (AMD EPYC).", "r²SCAN single point with band energies, 2 runs (10 atoms, 60 k-points): 12 s (bands at 59 k-points) and 18 s (bands at 118 k-points) on 16 vCPUs (AMD EPYC).", "r²SCAN single point with band energies, 3 runs (10 atoms, 60 k-points): from 23 s (bands at 15 k-points) to 30 s (bands at 30 k-points) on 4 vCPUs (AMD EPYC), summing to 77 s.", "r²SCAN+SOC single point with band energies (10 atoms, 48 k-points, with a search for the band edges over many further k-points): 40 s on 16 vCPUs (AMD EPYC).", "Together these used 27 vCPU-minutes."]}}